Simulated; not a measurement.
{"formula": "FeAl", "space_group": "P4/mmm", "property": "the formation energy and the cohesive energy", "method": {"name": "the RPA on formation and cohesion, starting from the crystal as relaxed in r²SCAN", "program": "VASP 6.6.1", "as_run": ["VASP calculated the energy by the RPA, with exact exchange, on r²SCAN's orbitals, for the structure that r²SCAN relaxed, and moved no atom."], "by_quantity": ["formation energy, cohesive energy: RPA"], "in_general": "Exact exchange plus correlation in the random-phase approximation (RPA), on r²SCAN's orbitals, for the relaxed crystal, its elements and most free atoms, without vibrations. It takes metals and magnets. In our tests it missed 41 measured formation enthalpies by 0.05 eV per atom on average, and r²SCAN by 0.07. Twelve light insulators' cohesive energies were 0.1 to 0.4 eV per atom below the measurements in Goldzak et al. (2022). VASP gives the exchange and correlation energies. In a second check, our DFT code repeats them for the crystal and most elements, but no free atom. Our own scripts combine and extrapolate runs with several cutoffs, k-meshes, boxes and frozen cores.", "caveats": ["In our two tests on magnetic alloys the RPA was no surer than r²SCAN: both came within 0.02 eV per atom of CoPt's measured formation enthalpy, and bound FePt about 0.1 too strongly.", "The error is judged from the changes with the k-mesh and from tests against a second program. The cohesive energy's error also has an allowance for the free atoms, which is largest, and partly a guess, for an open d shell. Both errors leave out the RPA's own error.", "The RPA's orbitals, r²SCAN's and not PBEsol's, were chosen here partly because they matched measured energies and volumes slightly better, in tests that may have included this crystal."]}, "notes": ["VASP calculated the energy by the RPA, with exact exchange, on r²SCAN's orbitals, for the structure that r²SCAN relaxed, and moved no atom.", "In our two tests on magnetic alloys the RPA was no surer than r²SCAN: both came within 0.02 eV per atom of CoPt's measured formation enthalpy, and bound FePt about 0.1 too strongly.", "The energy of FeAl is raised by an estimated 0.01 eV per atom, in step with its pure elements' when their magnetism is taken from PBEsol's orbitals, which give truer moments.", "Each code has its own such shift, which cancels in a formation energy as far as the atoms keep their elements' moments.", "The error is judged from the changes with the k-mesh and from tests against a second program. The cohesive energy's error also has an allowance for the free atoms, which is largest, and partly a guess, for an open d shell. Both errors leave out the RPA's own error. The calculations went as far as 96 k-points for FeAl."], "structure": {"cell": {"a": 3.052, "c": 2.711}, "sites": [["Fe", "1a", 0, 0, 0], ["Al", "1d", 0.5, 0.5, 0.5]], "relaxed_in": "r²SCAN", "starting_structure": "a measured one from the Crystallography Open Database"}, "values": {"formation_energy_by_the_RPA_in_eV_per_atom": -0.26, "cohesive_energy_by_the_RPA_in_eV_per_atom": 3.98}, "notes_on_the_results": {"notes": ["Formation energy by the RPA: −0.26 ± 0.05 eV per atom, from ferromagnetic bcc Fe (space group Im-3m) and fcc Al (space group Fm-3m), whose energies were found beforehand. r²SCAN makes the moments of metallic Fe too large, so the magnetic part of its energy is the RPA's on PBEsol's orbitals, which in VASP raises the metal's energy by 0.03 eV for each Fe atom. Solid Fe and Al are as r²SCAN+rVV10 relaxed them.", "r²SCAN itself gives a formation energy of −0.198 eV per atom.", "Cohesive energy by the RPA: 3.98 ± 0.31 eV per atom, from free atoms, without zero-point motion. For comparison, it gives 4.2 ± 0.6 for ferromagnetic bcc Fe and 3.22 for fcc Al, in eV per atom.", "r²SCAN itself gives a cohesive energy of 4.33 eV per atom.", "FeAl was run with spin, in the magnetic order that it was relaxed in, and r²SCAN's orbitals give it up to 2.2 μB on an atom."], "on_the_method": {"uncertainty_of_the_calculation": {"formation energy": "0.05 eV per atom", "cohesive energy": "0.31 eV per atom"}}}, "run_times": {"this_calculation": ["Choice of k-meshes: 1 s on 4 vCPUs (AMD EPYC).", "VASP, r²SCAN ground state, 2 runs (4 atoms, spin-polarised): 21 s (16 k-points) and 4.0 min (3,456 k-points) on 16 vCPUs.", "VASP, RPA@r²SCAN total energy with its ground state (4 atoms, 16 k-points, 460 eV cutoff, all bands, 307 eV response cutoff, spin-polarised): 6.6 min on 16 vCPUs (AMD EPYC).", "VASP, EXX@r²SCAN energy with its ground state, 2 runs (4 atoms, 16 k-points, spin-polarised): 27 s to 4.2 min each on 16 vCPUs (AMD EPYC).", "VASP, RPA@r²SCAN total energy at reduced cutoffs with its ground state, 2 runs (4 atoms, 380 eV cutoff, bands to 220 eV, 150 eV response cutoff, spin-polarised): 1.9 min (16 k-points) and 4.2 min (45 k-points) on 16 vCPUs (AMD EPYC).", "VASP, RPA@r²SCAN total energy at reduced cutoffs with its ground state (4 atoms, 96 k-points, 380 eV cutoff, bands to 220 eV, 150 eV response cutoff, spin-polarised): 7.3 min on 32 vCPUs (AMD EPYC).", "Together these used 9.7 vCPU-hours."]}}